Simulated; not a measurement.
{"formula": "Hf2O(AsO4)2", "space_group": "C2/m", "property": "spin–orbit splittings at the band edges", "method": {"name": "r²SCAN with spin–orbit coupling", "program": "dft", "known_error": "In our tests on 11 semiconductors with no atom heavier than tellurium, r²SCAN's split-off energies were typically 5% under the measured ones (in Carrier and Wei, arXiv:cond-mat/0403409), while its gaps are usually too narrow, and its spin splittings have had only one test against measurement (Sakano et al., arXiv:1205.3005)."}, "notes": ["The bands, and so the gap, were made self-consistent with spin–orbit coupling, with no atom moved.", "The crystal has an inversion, which with time reversal keeps every level twofold, so no band's spins are split.", "Coordinates of k are in the reciprocal axes of the conventional cell.", "The remaining notes are on the crystal's structure and ground state.", "The gap in r²SCAN is typically 20 to 30% too narrow, by our tests."], "values": {"r²SCAN_gap_without_the_coupling_eV": 5.06, "r²SCAN_gap_with_the_coupling_eV": 5.06, "valence_top_at": "near k = (0.75, 0, −0.58)", "conduction_bottom_at": "Γ", "valence_spin_splitting_meV": 0, "valence_spin_splitting_coefficient_α_eV_Å": 0, "conduction_spin_splitting_meV": 0, "conduction_spin_splitting_coefficient_α_eV_Å": 0}, "structure": {"cell": {"a": 13.953, "b": 6.828, "c": 10.357, "beta": 132.37}, "sites": [["Hf", "4i", 0.0448, 0, 0.3603], ["Hf", "4i", 0.1496, 0, 0.0937], ["As", "4i", 0.2513, 0, 0.8386], ["As", "4i", 0.3736, 0, 0.5437], ["O", "4i", 0.0421, 0, 0.1569], ["O", "4i", 0.1113, 0, 0.6242], ["O", "4i", 0.168, 0, 0.9058], ["O", "4i", 0.2446, 0, 0.5271], ["O", "4i", 0.3222, 0, 0.3429], ["O", "8j", 0.0363, 0.2998, 0.3498], ["O", "8j", 0.1588, 0.3012, 0.0952]], "relaxed_in": "r²SCAN", "starting_structure": "a guess, made by putting other elements into another crystal's structure, and relaxing or resizing it with learned potentials"}, "ground_state": {"method": "r²SCAN", "program": "dft", "energy_above_hull_meV_per_atom": 0, "magnetic_order": "none"}, "notes_on_the_results": {"notes": ["Without the coupling, neither edge is a threefold level that lies clear of the other bands, so no split-off energy is given."]}, "run_times": {"this_property": ["r²SCAN+SOC single point with band energies (26 atoms, 36 k-points, with a search for the band edges over many further k-points): 30 s on 16 vCPUs (AMD EPYC)."]}}